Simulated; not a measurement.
{"formula": "Sc2AuSi3", "space_group": "Fmmm", "property": "Mössbauer parameters", "of": {"nucleus": "197Au"}, "method": {"name": "r²SCAN", "program": "dft", "known_error": "Those of linear gold(I) were 11 to 38% too small, and those of square-planar gold(III) up to 1.9 mm/s off, most of all where the measured one is near zero."}, "notes": ["Spin–orbit coupling is left out, which can move the gradients at and beside Au. In our tests it moved some heavy elements' by next to nothing, and Bi's in Bi₂Se₃ by over half.", "The line was fitted to shifts from −1.47 to +2.45 mm/s, so one outside that range may be further off."], "structure": {"cell": {"a": 7.619, "b": 8.007, "c": 13.919}, "sites": [["Sc", "8f", 0.25, 0.25, 0.25], ["Sc", "8g", 0.2412, 0, 0], ["Au", "8i", 0, 0, 0.3329], ["Si", "8i", 0, 0, 0.1635], ["Si", "16m", 0, 0.2467, 0.0819]], "relaxed_in": "r²SCAN", "starting_structure": "a calculated one from the Alexandria database"}, "values": {"sites": {"Au": {"isomer_shift_mm_per_s": null, "quadrupole_splitting_mm_per_s": 0.68, "Vzz_1e21_V_per_m2": 6.38, "asymmetry": 0.23, "Vzz_axis": "along a"}}}, "ground_state": {"method": "r²SCAN", "program": "dft", "energy_above_hull_meV_per_atom": 39, "magnetic_order": "none"}, "notes_on_the_results": {"notes": ["The parameters are for atoms at rest. Velocities are for the γ ray of 77.3 keV. The splitting has the sign of eQVzz, for the ground level's tabulated quadrupole moment Q of +547 mb (Stone, IAEA, INDC(NDS)-0833, 2021).", "At Au the isomer shift comes out as +4.50 mm/s.", "At Au, a coarser mesh of k-points changes the quadrupole splitting by 0.04 mm/s.", "By Löwdin's projections in the DFT code, Au's d orbitals hold 9.52 electrons, and dxy + dx²−y² − (dxz + dyz)/2 − dz² is −0.12, with z along the axis of Vzz. These counts move charge from anions to cations, so they compare only between sites with like neighbours, and to about 0.03 electron. A positive imbalance makes Vzz more positive, but uneven p orbitals, which aren't counted, often outweigh it.", "The isomer shift is against a source in Pt, from the density at the nucleus by a straight line that is fitted to the measured shifts of 12 sites. It misses those by nearly a fifth of their range, so the shift isn't given as a value."]}, "run_times": {"this_property": ["r²SCAN single point with electric field gradients (12 atoms, 972 k-points): 76 s on 4 vCPUs (Intel Xeon).", "r²SCAN single point with electric field gradients on a coarser k-mesh as a check (12 atoms, 432 k-points): 20 s on 4 vCPUs (Intel Xeon).", "r²SCAN single point (12 atoms, 432 k-points): 13 s on 16 vCPUs (AMD EPYC).", "Together these used 9.9 vCPU-minutes."]}}